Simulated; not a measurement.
{"formula": "LaMg3Bi3", "space_group": "P6_3/m", "property": "effective masses", "method": {"name": "r²SCAN+rVV10 without spin–orbit coupling or phonons, as the bare bands' conductivity masses, averaged over each edge's carriers at 300 K", "program": "The DFT code and BoltzTraP2 26.3.1", "known_error": "In our tests on two lead chalcogenides, of whose gaps spin–orbit coupling takes much, masses without it were about four times the measured ones or more."}, "notes": ["A carrier's mass is the harmonic mean over directions.", "The distance to the next band is the least at one k-point, among the states within 0.1 eV of the edge.", "The remaining notes are on the crystal's structure and ground state.", "The ground state's two gaps alone don't show whether spin–orbit coupling has inverted the bands.", "Without spin–orbit coupling, the gap in r²SCAN+rVV10 of a compound of Pb, Bi or Po can be far wider than the real one, as it is in PbTe and Bi₂Te₃.", "With spin–orbit coupling a gap in r²SCAN+rVV10 is usually too narrow, unless the bands are inverted, so it needn't be nearer the real one than the gap without."], "caution": "Some of these results are doubtful; see the notes after them.", "structure": {"cell": {"a": 11.534, "c": 4.54}, "sites": [["La", "2c", "1/3", "2/3", 0.25], ["Mg", "6h", 0.4073, 0.0438, 0.25], ["Bi", "6h", 0.4294, 0.3026, 0.25]], "relaxed_in": "r²SCAN+rVV10", "starting_structure": "a calculated one from the Alexandria database"}, "values": {"electron_mass_mₑ": 0.67, "electron_masses_by_direction_mₑ": {"in the ab plane": 2.8, "along c": 0.27}, "electron_density_of_states_mass_mₑ": 2.4, "effective_density_of_conduction_states_at_300_K_per_cm3": 9.6e+19, "conduction_bottom_at": "M", "distance_to_the_next_conduction_band_eV": 0.0, "hole_mass_mₑ": 0.26, "hole_masses_by_direction_mₑ": {"in the ab plane": 0.89, "along c": 0.11}, "hole_density_of_states_mass_mₑ": 0.41, "effective_density_of_valence_states_at_300_K_per_cm3": 6.5e+18, "valence_top_at": "Γ", "distance_to_the_next_valence_band_eV": 0.35}, "ground_state": {"method": "r²SCAN+rVV10", "program": "dft", "energy_above_hull_meV_per_atom": 116, "magnetic_order": "none"}, "notes_on_the_results": {"notes": ["Spin–orbit coupling, which is left out, takes much of HSE06's gap, so the real masses may be far from these, and even several times lighter.", "Spin–orbit coupling may invert these bands, which would make these masses false.", "The remaining notes are on the crystal's structure and ground state.", "The crystal lies 116 meV per atom above another structure of this formula, one built by analogy with a form of AcMg₃Bi₃, in space group R-3."]}, "run_times": {"this_property": ["r²SCAN+rVV10 single point with band energies, 6 runs (14 atoms, 63 k-points): from 7 s (bands at 20 k-points) to 22 s (bands at 320 k-points) on 16 vCPUs (AMD EPYC), summing to 98 s.", "BoltzTraP2, band interpolation and Boltzmann transport (14 atoms, 5 bands, 486 irreducible k-points): 12 s on 4 vCPUs (AMD EPYC).", "Together these used 27 vCPU-minutes."]}}